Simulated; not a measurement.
{"series": "Knocking atoms off Si₀.₅Ge₀.₅(100)-(2×1), with one H on each dimer atom, then modified (added O: 8 in the cell, or 6.5 per nm²), along the normal", "what_changes": "the kicked atoms", "about": "These values are gathered from the members' own records, and the series may have further members that aren't given here. A pair of members is compared in the methods that have both. The methods disagree on it if two put it in opposite orders, each by more than any stated margin, and it's otherwise too close to tell if one is within that margin. Signs are counted likewise. A percentage is null where the mean size is within the margin. Agreement between methods doesn't show that they're right.", "quantities": [{"quantity": "the least kick that takes it off, in eV", "methods_and_checks": ["Molecular dynamics in r²SCAN in VASP, on few k-points, with each threshold found to within 3%. Where surfaces are compared, each has one site, chosen for its few bonds to the host, and beside a foreign atom if any is. It needn't be the easiest site. A group's atoms all get the same velocity, and the threshold for a recoil of just one of them could be quite different. A sample was searched again in other functionals. Three thresholds in r²SCAN were checked against electron-beam damage. A threshold's largest part is the energy to free an atom, which was checked by 24 elements' cohesive energies, without zero-point or spin–orbit terms. In r²SCAN those are a mean of 0.36 eV (6%) off, and the differences between elements 0.51 eV (25%), of which 94% have the right sign. The three thresholds meet the marks that were set beforehand, and those differences miss theirs, of 20%. Neither check has a surface of this sort, so it's unchecked."], "members": [{"member": "GeH from atom 69, with 3 bonds to Ge, O and Si", "note": "It probably has to squeeze past another atom. Its own record lists doubts.", "r²SCAN": 13.5}, {"member": "GeHO from atom 69, with 3 bonds to Ge and Si", "note": "GeH leaves. After a weaker kick it comes back while moving fast sideways, and might then bounce off.", "r²SCAN": 13.8}, {"member": "O from atom 80, with 2 bonds to Si", "r²SCAN": 11.7}, {"member": "O from atom 86, with 2 bonds to Ge and Si", "r²SCAN": 11.1}, {"member": "SiH from atom 70, with 3 bonds to O", "note": "SiHO leaves.", "r²SCAN": 18.9}, {"member": "SiHO₂ from atom 70, with 3 bonds to Ge, O and Si", "r²SCAN": 15.4}, {"member": "SiO from atom 58, with 4 bonds to Ge and Si", "note": "It probably has to squeeze past another atom.", "r²SCAN": 10.7}, {"member": "SiO from atom 63, with 4 bonds to Ge, O and Si", "r²SCAN": 17.3}]}, {"quantity": "the frozen removal energy, in eV", "methods_and_checks": ["In VASP, on few k-points. The energy to take the kicked atoms far away with every atom frozen, theirs and the slab's, as single points on the r²SCAN structure. The slab and the free atoms are each neutral, and each the lowest that a few starting spins led to. The other methods start from r²SCAN's electronic states, and only rVV10 has long-range dispersion. Nothing relaxes, so it's more than a desorption energy. It can't be measured."], "members": [{"member": "GeH from atom 69, with 3 bonds to Ge, O and Si", "note": "Its own record lists doubts.", "r²SCAN": 6.87, "r²SCAN+rVV10": 7.06, "PBEsol": 6.83, "RPBE": 5.67, "HSE06": 6.99}, {"member": "GeHO from atom 69, with 3 bonds to Ge and Si", "r²SCAN": 8.43, "r²SCAN+rVV10": 8.66, "PBEsol": 8.29, "RPBE": 7.08, "HSE06": 8.55}, {"member": "O from atom 80, with 2 bonds to Si", "r²SCAN": 9.05, "r²SCAN+rVV10": 9.11, "PBEsol": 9.27, "RPBE": 8.36, "HSE06": 8.84}, {"member": "O from atom 86, with 2 bonds to Ge and Si", "r²SCAN": 7.93, "r²SCAN+rVV10": 7.98, "PBEsol": 8.23, "RPBE": 7.34, "HSE06": 7.75}, {"member": "SiH from atom 70, with 3 bonds to O", "r²SCAN": 14.42, "r²SCAN+rVV10": 14.57, "PBEsol": 14.08, "RPBE": 12.73, "HSE06": 14.69}, {"member": "SiHO₂ from atom 70, with 3 bonds to Ge, O and Si", "r²SCAN": 12.19, "r²SCAN+rVV10": 12.42, "PBEsol": 11.58, "RPBE": 10.23, "HSE06": 12.5}, {"member": "SiO from atom 58, with 4 bonds to Ge and Si", "r²SCAN": 7.77, "r²SCAN+rVV10": 7.99, "PBEsol": 7.57, "RPBE": 6.42, "HSE06": 7.95}, {"member": "SiO from atom 63, with 4 bonds to Ge, O and Si", "r²SCAN": 12.45, "r²SCAN+rVV10": 12.65, "PBEsol": 11.76, "RPBE": 10.23, "HSE06": 12.85}], "agreement": {"margin": 0.1, "all methods": {"on_each_member's_sign": {"agree": 8, "disagree": 0}, "on_each_pair's_order": {"agree": 25, "disagree": 2, "too_close_to_tell": 1}}, "r²SCAN+rVV10 against r²SCAN": {"on_each_member's_sign": {"agree": 8, "disagree": 0}, "on_each_pair's_order": {"agree": 27, "disagree": 0, "too_close_to_tell": 1}, "mean_difference": 0.166, "mean_absolute_difference_as_percent_of_the_mean_size": 1.7, "mean_absolute_difference_in_changes_between_members_as_percent_of_their_mean_size": 2.6}, "PBEsol against r²SCAN": {"on_each_member's_sign": {"agree": 8, "disagree": 0}, "on_each_pair's_order": {"agree": 27, "disagree": 0, "too_close_to_tell": 1}, "mean_difference": -0.187, "mean_absolute_difference_as_percent_of_the_mean_size": 3.2, "mean_absolute_difference_in_changes_between_members_as_percent_of_their_mean_size": 13.4}, "RPBE against r²SCAN": {"on_each_member's_sign": {"agree": 8, "disagree": 0}, "on_each_pair's_order": {"agree": 26, "disagree": 1, "too_close_to_tell": 1}, "mean_difference": -1.38, "mean_absolute_difference_as_percent_of_the_mean_size": 14.0, "mean_absolute_difference_in_changes_between_members_as_percent_of_their_mean_size": 21.5}, "HSE06 against r²SCAN": {"on_each_member's_sign": {"agree": 8, "disagree": 0}, "on_each_pair's_order": {"agree": 27, "disagree": 1}, "mean_difference": 0.126, "mean_absolute_difference_as_percent_of_the_mean_size": 2.3, "mean_absolute_difference_in_changes_between_members_as_percent_of_their_mean_size": 8.1}}}]}